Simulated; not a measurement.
{"formula": "Gd5Fe2B6", "space_group": "R-3m", "property": "electric field gradients and quadrupole couplings", "method": {"name": "r²SCAN", "program": "dft", "known_error": "In our tests on 74 crystals, none a known magnet or with a U, 83 quadrupole couplings lay typically 10% from the measured ones, but small ones can be far off, and in four salts with nearly degenerate d orbitals Fe's Mössbauer splittings were mostly 1.6 to 3 times too large."}, "notes": ["The gradients are for atoms at rest. Vzz is the tensor's principal value of largest size. A coupling is the size of eQVzz/h, for the isotope's tabulated quadrupole moment Q (Stone, IAEA, INDC(NDS)-0833, 2021). A site's number counts its element's sites in the structure's order.", "Spin–orbit coupling is left out, which can move the gradients at and beside Gd. In our tests it moved some heavy elements' by next to nothing, and Bi's in Bi₂Se₃ by over half.", "The gradient at Gd1, Gd2 and Gd3 is less sure than the known error says: in our tests on three metals, Gd's was 0.4 to 1.6 times the measured one.", "The gradients are those of the magnetic state, whose order, uneven filling of the orbitals or slight distortion can give a site a gradient or an asymmetry that the structure's symmetry forbids. Where it makes a site's atoms differ, the largest is given. An NQR line leaves out the hyperfine field of that order, which would split it.", "The remaining notes are on the crystal's structure and ground state.", "r²SCAN can give a metal moments that are too large, or that the real one lacks, and can choose the wrong order."], "structure": {"cell": {"a": 5.421, "c": 23.984}, "sites": [["Gd", "3a", 0, 0, 0], ["Gd", "6c", 0, 0, 0.2501], ["Gd", "6c", 0, 0, 0.4165], ["Fe", "6c", 0, 0, 0.1196], ["B", "18g", 0.333, 0, 0.5]], "relaxed_in": "r²SCAN", "starting_structure": "a calculated one from the Open Quantum Materials Database"}, "values": {"sites": {"Gd1": {"Vzz_1e21_V_per_m2": -19.3, "asymmetry": 0.0, "isotope": "155Gd", "quadrupole_coupling_size_MHz": 592, "highest_NQR_line_MHz": 296}, "Gd2": {"Vzz_1e21_V_per_m2": -12.5, "asymmetry": 0.0, "isotope": "155Gd", "quadrupole_coupling_size_MHz": 384, "highest_NQR_line_MHz": 192}, "Gd3": {"Vzz_1e21_V_per_m2": -12.4, "asymmetry": 0.0, "isotope": "155Gd", "quadrupole_coupling_size_MHz": 381, "highest_NQR_line_MHz": 191}, "Fe": {"Vzz_1e21_V_per_m2": 0.07, "asymmetry": 0.0}, "B": {"Vzz_1e21_V_per_m2": 0.39, "asymmetry": 0.48, "Vzz_axis": "along c", "isotope": "11B", "quadrupole_coupling_size_MHz": 0.386, "highest_NQR_line_MHz": 0.2}}}, "ground_state": {"method": "r²SCAN", "program": "dft", "energy_above_hull_meV_per_atom": 0, "magnetic_order": "ferrimagnetic"}, "notes_on_the_results": {"notes": ["By Löwdin's projections, B's p orbital along the axis of Vzz holds 0.88 electrons, and the two across it 0.86 each on average. These counts move charge from anions to cations, so they compare only between sites with like neighbours, and to about 0.03 electron. In our tests an imbalance of under 0.2 electron followed the gradient poorly.", "At Gd1, Gd2, Gd3 and Fe, a coarser mesh of k-points may change the gradient by up to a quarter, or by 0.04 × 10²¹ V/m² where it is small."]}, "run_times": {"this_property": ["r²SCAN single point with electric field gradients, 2 runs (13 atoms, spin-polarised): 37 s (500 k-points) and 87 s (1,323 k-points) on 16 vCPUs (AMD EPYC).", "r²SCAN single point (13 atoms, 784 k-points, spin-polarised): 67 s on 16 vCPUs (AMD EPYC).", "Together these used 51 vCPU-minutes."]}}